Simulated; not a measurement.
{"formula": "Sc6NiGa5", "space_group": "Cmmm", "property": "electric field gradients and quadrupole couplings", "method": {"name": "r²SCAN", "program": "our DFT code", "known_error": "In our tests on 74 crystals, none a known magnet or with a U, 83 quadrupole couplings lay typically 10% from the measured ones, but small ones can be far off, and in four salts with nearly degenerate d orbitals Fe's Mössbauer splittings were mostly 1.6 to 3 times too large."}, "notes": ["The gradients are for atoms at rest. Vzz is the tensor's principal value of largest size. A coupling is the size of eQVzz/h, for the isotope's tabulated quadrupole moment Q (Stone, IAEA, INDC(NDS)-0833, 2021). A site's number counts its element's sites in the structure's order.", "The gradient at Ni is less sure than the known error says. In our repeats of gradients over 0.3 × 10²¹ V/m² that passed our other checks, our DFT code's and VASP's sizes differed by over a quarter at 17 of 48 sites of Ni and 12 of 44 of Ir, against 4% of all others.", "The gradients are those of the magnetic state, whose order, uneven filling of the orbitals or slight distortion can give a site a gradient or an asymmetry that the structure's symmetry forbids. Where it makes a site's atoms differ, the largest is given. An NQR line leaves out the hyperfine field of that order, which would split it.", "The remaining notes are on the crystal's structure and ground state.", "r²SCAN can give a metal moments that are too large, or that the real one lacks, and can choose the wrong order."], "caution": "Some of these results are doubtful; see the notes after them.", "values": {"sites": {"Sc1": {"Vzz_1e21_V_per_m2": -1.08, "asymmetry": 0.12, "isotope": "45Sc", "quadrupole_coupling_size_MHz": 5.75, "highest_NQR_line_MHz": 1.23}, "Sc2": {"Vzz_1e21_V_per_m2": -0.81, "asymmetry": 0.06, "isotope": "45Sc", "quadrupole_coupling_size_MHz": 4.33, "highest_NQR_line_MHz": 0.926}, "Ni": {"Vzz_1e21_V_per_m2": 2.65, "asymmetry": 0.39, "isotope": "61Ni", "quadrupole_coupling_size_MHz": 10.4, "highest_NQR_line_MHz": 5.32}, "Ga1": {"Vzz_1e21_V_per_m2": -1.99, "asymmetry": 0.17, "Vzz_axis": "along c", "isotope": "69Ga", "quadrupole_coupling_size_MHz": 8.24, "highest_NQR_line_MHz": 4.14}, "Ga2": {"Vzz_1e21_V_per_m2": 2.05, "asymmetry": 0.46, "Vzz_axis": "along c", "isotope": "69Ga", "quadrupole_coupling_size_MHz": 8.47, "highest_NQR_line_MHz": 4.38}, "Ga3": {"Vzz_1e21_V_per_m2": -0.49, "asymmetry": 0.36, "Vzz_axis": "along c", "isotope": "69Ga", "quadrupole_coupling_size_MHz": 2.04, "highest_NQR_line_MHz": 1.04}}}, "structure": {"cell": {"a": 4.693, "b": 14.085, "c": 6.602}, "sites": [["Sc", "4k", 0, 0, 0.2459], ["Sc", "8n", 0, 0.3365, 0.2448], ["Ni", "2b", 0.5, 0, 0], ["Ga", "2c", 0.5, 0, 0.5], ["Ga", "4i", 0, 0.1636, 0], ["Ga", "4j", 0, 0.1692, 0.5]], "relaxed_in": "r²SCAN", "starting_structure": "a calculated one from the Alexandria database"}, "ground_state": {"method": "r²SCAN", "program": "our DFT code", "energy_above_hull_meV_per_atom": 62, "magnetic_order": "ferromagnetic", "kind_of_order_is_decided_in_this_method": false}, "notes_on_the_results": {"notes": ["By Löwdin's projections, Ga1's p orbital along the axis of Vzz holds 1.00 electrons, and the two across it 0.84 each on average; Ga2's p orbital along the axis of Vzz holds 0.82 electrons, and the two across it 0.92 each on average; Ga3's p orbital along the axis of Vzz holds 0.84 electrons, and the two across it 0.84 each on average. These counts move charge from anions to cations, so they compare only between sites with like neighbours, and to about 0.03 electron. In our tests an imbalance of under 0.2 electron followed the gradient poorly.", "At Sc1, Sc2 and Ni, a coarser mesh of k-points may change the gradient by up to a quarter, or by 0.04 × 10²¹ V/m² where it is small.", "The remaining notes are on the crystal's structure and ground state.", "The magnetic order is undecided, since the lowest states are too close to rank with confidence."]}, "run_times": {"this_property": ["Our DFT code, r²SCAN single point with electric field gradients, 2 runs (12 atoms, spin-polarised): 61 s (432 k-points) and 83 s (900 k-points) on 16 vCPUs (AMD EPYC).", "Our DFT code, r²SCAN single point (12 atoms, 432 k-points, spin-polarised): 94 s on 16 vCPUs (AMD EPYC).", "Together these used 63 vCPU-minutes."]}}